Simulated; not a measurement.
{"formula": "CeTaO4", "space_group": "I4_1/a", "property": "band gap", "method": {"name": "HSE06, without phonons or spin–orbit coupling", "program": "dft", "known_error": "We have no test on such magnets, and in our tests on 44 magnetic insulators of 3d metals HSE06 missed the measured gap by 0.7 eV on average."}, "notes": ["The least direct gap is taken within one spin.", "HSE06's band edges were sought on its k-mesh, at points where the ground state's bands lie at or near their edges, and where its own levels pointed to a narrower gap. So a place that symmetry doesn't fix is usually taken from those bands, and is only rough.", "Spin–orbit coupling, which is left out, splits a partly filled f shell, and may change this gap markedly.", "Coordinates of k are in the reciprocal axes of the conventional cell.", "The remaining notes are on the crystal's structure and ground state.", "r²SCAN+U can choose the wrong magnetic order, or give one to a crystal that really has none."], "caution": "The crystal's structure or ground state is in some doubt; see the notes after the results.", "structure": {"origin_choice": 2, "cell": {"a": 5.375, "c": 11.498}, "sites": [["Ce", "4a", 0, 0.25, 0.125], ["Ta", "4b", 0, 0.25, 0.625], ["O", "16f", 0.1657, 0.0071, 0.712]], "relaxed_in": "r²SCAN+U (U = 1 eV on Ce)", "starting_structure": "a calculated one from the Open Quantum Materials Database"}, "values": {"band_gap_eV": 3.8, "gap_type": "indirect", "valence_top_at": "Γ", "conduction_bottom_at": "zone-boundary point k = (0.5, 0.5, 0)", "least_direct_gap_eV": 3.9, "least_direct_gap_at": "near k = (0.44, 0.39, 0.44)", "band_gap_with_spin_orbit_eV": null, "sizes_of_the_largest_moments_within_atomic_spheres_μB": {"Ce": 0.95}}, "ground_state": {"method": "r²SCAN+U", "program": "dft", "energy_above_hull_meV_per_atom": 17, "band_gap_eV": 1.79, "band_gap_with_spin_orbit_eV": 1.74, "magnetic_order": "ferromagnetic", "kind_of_order_is_decided_in_this_method": false}, "notes_on_the_results": {"notes": ["Both edges belong to the majority spin.", "HSE06 with spin–orbit coupling isn't set up here for magnets. The change that the coupling makes in r²SCAN+U would leave a gap of 3.75 eV, but what it does to this partly filled shell there needn't hold in HSE06.", "The remaining notes are on the crystal's structure and ground state.", "The crystal lies 17 meV per atom above another structure of this formula, a measured one (COD 9009752) in space group P2_1/c.", "The magnetic order is undecided, since the lowest states are too close to rank with confidence.", "The gap depends on the order: in r²SCAN+U and on the same k-points, another state, with opposed spins and no net moment, has a gap that is 0.07 eV wider."]}, "run_times": {"this_property": ["HSE06 single point with band energies (12 atoms, 4×4×4 k-mesh, bands at 2 k-points, spin-polarised): 2.4 min on 16 vCPUs (Intel Xeon)."]}}